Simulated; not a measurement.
{"formula": "Li2MnCl6", "space_group": "P2_1/c", "property": "orbital make-up of the electronic states", "method": {"name": "r²SCAN+U (U = 1.7 eV on Mn), with Löwdin's projections of the states", "program": "our DFT code", "known_error": "In our tests on eleven compounds of Cr to Ni, VASP's U, which acts on other orbitals than our DFT code's, gave the d states 1 to 9 points more of the valence edge, in one made the lowest empty state another band's, and moved the d states' centre up by up to 0.4 eV and the anion's p down by up to 0.6 in the five where those were compared, while another choice of orbitals often changes a share by 10 to 60% of itself."}, "notes": ["Our DFT code projects the states on free atoms' orbitals, made orthogonal by Löwdin's method, and our own script averages over energy, so counts and shares are approximate.", "A shell's centre is the mean energy of the middle 80% of its filled states, over all its element's atoms, and its marks are the means around their 10% and 90% points. Its count includes its share of the bonds, so a formally empty shell has one too.", "Energies are from the valence-band top, and states are counted down to −12 eV, or −17 for Cl 3p. A shell may have gaps between its marks, so its centre is a mean and needn't be a level. Weight in a distant band can pull a mark far out, and the centre too.", "The U lowers the filled states of the shell that it acts on and raises the empty ones, so these figures depend on its size.", "The shares of the highest filled and the lowest empty state are means over any states that are degenerate with them. Those within 0.3 eV can differ, since a flatter band nearby can outweigh that state.", "The rest of the states lies in shells that aren't named, such as most elements' outer s, or in no orbital, as between the atoms. Most metals' empty p shells aren't projected on, so their neighbours' counts and shares take in part of that weight.", "The remaining notes are on the crystal's structure and ground state.", "In our tests on five chlorides and bromides, the gap in r²SCAN with a U was up to 1.5 eV too narrow.", "r²SCAN+U can choose the wrong magnetic order, or give one to a crystal that really has none."], "values": {"filled_shells": {"Mn 3d": {"electrons_per_atom": 5.0, "centre_eV": -3.84, "lower_mark_eV": -4.6, "upper_mark_eV": -1.8}, "Cl 3p": {"electrons_per_atom": 5.5, "centre_eV": -1.64, "lower_mark_eV": -3.5, "upper_mark_eV": -0.3}}, "shares_within_0.3_eV_of_the_valence_band_top_percent": {"Cl 3p": 99}, "shares_within_0.3_eV_of_the_conduction_band_bottom_percent": {"Cl 3p": 62, "Mn 3d": 35, "the rest": 2}, "shares_of_the_highest_filled_state_percent": {"Cl 3p": 100}, "shares_of_the_lowest_empty_state_percent": {"Cl 3p": 61, "Mn 3d": 36, "the rest": 3}, "other_spins_edge_below_the_valence_band_top_eV": 0.01, "other_spins_edge_above_the_conduction_band_bottom_eV": 1.8, "top_and_bottom_have_opposite_spins": false}, "structure": {"cell": {"a": 6.109, "b": 6.634, "c": 11.266, "beta": 121.28}, "sites": [["Li", "4e", 0.3452, 0.134, 0.839], ["Mn", "2a", 0, 0, 0], ["Cl", "4e", 0.0979, 0.2093, 0.4296], ["Cl", "4e", 0.2444, 0.6791, 0.4364], ["Cl", "4e", 0.3567, 0.0431, 0.2198]], "relaxed_in": "r²SCAN+U (U = 1.7 eV on Mn)", "starting_structure": "a calculated one from the Alexandria database"}, "ground_state": {"method": "r²SCAN+U", "program": "our DFT code", "energy_above_hull_meV_per_atom": 37, "magnetic_order": "ferromagnetic"}, "notes_on_the_results": {"notes": ["The remaining notes are on the crystal's structure and ground state.", "Another structure of this formula, one built by analogy with a form of Ag₂ReCl₆, in space group R-3, lies 36 meV per atom below the crystal."]}, "run_times": {"this_property": ["Our DFT code, r²SCAN+U single point with density of states (18 atoms, 48 k-points, 486-point k-mesh for the density of states, spin-polarised): 2.1 min on 16 vCPUs (Intel Xeon)."]}}